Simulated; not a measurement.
{"formula": "KVO(PO4)", "space_group": "P2_12_12_1", "property": "electronic permittivity and Born charges", "method": {"name": "HSE06 perturbation theory, with the ions held, on the structure from r²SCAN+U (U = 1 eV on V), in its magnetic order", "program": "dft", "known_error": "In our tests of HSE06 on 15 magnetic insulators, beside four in which it gave no value or didn't finish, the electronic permittivity was typically 6% from the measured one, and no crystal's mean error was much over 10%, except in two compounds of Eu, whose values were 20 and 51% too high."}, "notes": ["The indices and the reflectance, at normal incidence, hold well below the gap and above the vibrations, and the polarisability is by Clausius and Mossotti's relation. A single permittivity is a mean over directions, and the single index and the reflectance follow from the mean electronic permittivity. The principal indices are listed lowest first, and the birefringence is their spread.", "Tensors have x along a and y in the plane of a and b, and a Born tensor is that of the atom at its site's listed position, with a row for each direction of the field. An element's sites are numbered in the structure's order.", "The structure's stability wasn't tested in HSE06.", "The remaining notes are on the crystal's structure and ground state.", "r²SCAN+U can choose the wrong magnetic order, or give one to a crystal that really has none.", "A U can give moments to a compound with one d electron that really has none, as it does the metal SrVO₃, and VO₂, whose ions really pair."], "caution": "The crystal's structure or ground state is in some doubt; see the notes after the results.", "values": {"electronic_permittivity": 2.58, "refractive_index": 1.61, "principal_refractive_indices": [1.548, 1.61, 1.66], "birefringence": 0.112, "reflectance_below_the_gap": 0.054, "electronic_polarisability_Å3_per_formula_unit": 9.66, "electronic_permittivity_tensor": [[2.4, 0, 0], [0, 2.59, 0], [0, 0, 2.76]], "born_charges_e": [{"site": "K", "mean": 1.27, "tensor": [[1.36, -0.04, 0], [-0.08, 1.18, 0.04], [0, -0.06, 1.26]]}, {"site": "V", "mean": 3.04, "tensor": [[2.59, -0.06, -0.07], [-0.22, 3.08, 0.44], [0.24, 0.29, 3.47]]}, {"site": "P", "mean": 3.53, "tensor": [[2.6, 0.98, -0.54], [0.43, 3.83, 0.06], [-0.31, 0.31, 4.16]]}, {"site": "O1", "mean": -1.52, "tensor": [[-1.37, -0.14, 0.06], [-0.17, -1.17, 0.48], [-0.06, 0.52, -2.01]]}, {"site": "O2", "mean": -1.78, "tensor": [[-1.46, -1.08, 0.08], [-0.95, -2.74, -0.06], [0.02, -0.2, -1.16]]}, {"site": "O3", "mean": -1.23, "tensor": [[-0.68, -0.14, 0.18], [-0.09, -1.35, 0.7], [0.18, 0.78, -1.65]]}, {"site": "O4", "mean": -1.78, "tensor": [[-1.6, -0.81, 0.74], [-0.67, -1.65, 0.76], [0.69, 0.77, -2.08]]}, {"site": "O5", "mean": -1.53, "tensor": [[-1.43, 0.03, 0], [0.17, -1.17, 0.4], [-0.02, 0.48, -1.99]]}]}, "structure": {"cell": {"a": 7.327, "b": 7.65, "c": 8.369}, "sites": [["K", "4a", 0.1163, 0.0366, 0.2399], ["V", "4a", 0.1165, 0.4452, 0.8842], ["P", "4a", 0.1226, 0.3122, 0.5956], ["O", "4a", 0.0305, 0.9119, 0.814], ["O", "4a", 0.0673, 0.1249, 0.5564], ["O", "4a", 0.0836, 0.3075, 0.0243], ["O", "4a", 0.1775, 0.402, 0.4388], ["O", "4a", 0.2233, 0.6773, 0.2226]], "relaxed_in": "r²SCAN+U (U = 1 eV on V)", "starting_structure": "a calculated one from the Materials Project"}, "ground_state": {"method": "r²SCAN+U", "program": "dft", "energy_above_hull_meV_per_atom": 26, "magnetic_order": "ferromagnetic", "kind_of_order_is_decided_in_this_method": false}, "notes_on_the_results": {"notes": ["The remaining notes are on the crystal's structure and ground state.", "The crystal lies 26 meV per atom above another structure of this formula, a measured one (COD 1001464) in space group Pna2_1.", "The magnetic order is undecided, since the lowest states are too close to rank with confidence.", "The gap depends on the order: in r²SCAN+U and on the same k-points, another state, with opposed spins and no net moment, has a gap that is 0.08 eV wider."]}, "run_times": {"this_property": ["HSE06 single point (32 atoms, 3×3×3 k-mesh, spin-polarised): 7.2 min on 16 vCPUs (AMD EPYC).", "HSE06 DFPT permittivity and Born charges with their ground state (32 atoms, 3×3×3 k-mesh, further k-points of its own for the field's response, spin-polarised): 10 min on 32 vCPUs (AMD EPYC).", "Together these used 7.4 vCPU-hours."]}}